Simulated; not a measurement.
{"formula": "Tl4HoEr3S8", "space_group": "R-3m", "property": "refractive index and optical absorption", "method": {"name": "r²SCAN+rVV10 by independent particles, moved to HSE06's gap, without excitons, local fields, phonons or spin–orbit coupling", "program": "our DFT code", "known_error": "We have no test with 4f electrons held in the core, and in our tests on 54 other crystals with direct gaps over 1.2 eV, it missed the refractive index measured below the gap by 3% on average."}, "notes": ["If p, d or f levels of Tl form a band edge, spin–orbit coupling mixes them, which can brighten a weak or forbidden transition, though not one that parity forbids. The 4f electrons of Ho and Er are held in the core, so every transition from or to them is missing, and the real crystal can absorb light below these onsets.", "Spin–orbit coupling, which is left out, narrows the band gap by an estimated 0.12 eV, and may move the onsets by as much.", "The onsets share the error of HSE06's gap. In our tests on six semiconductors with 4f electrons in the core, HSE06's gap was narrower than the measured one, mostly an edge of absorption, by 0.35 eV on average and by up to 0.6.", "Coordinates of k are in the reciprocal axes of the conventional cell.", "The remaining notes are on the crystal's structure and ground state.", "Ho and Er are calculated as trivalent, with their 4f electrons held in the core, so those moments and levels are left out. Their PAW files are pslibrary's, regenerated with an added f projector that was set by agreement with VASP.", "The gap in r²SCAN+rVV10 is typically 20 to 30% too narrow, by our tests.", "With spin–orbit coupling a gap in r²SCAN+rVV10 is usually too narrow, so it needn't be nearer the real one than the gap without.", "The ground state's values with spin–orbit coupling are our DFT code's without it, plus the changes that VASP finds in r²SCAN, since our DFT code can't add it with our PAW files that hold 4f electrons in the core."], "caution": "The crystal's structure or ground state is in some doubt; see the notes after the results.", "values": {"refractive_index_at_long_wavelengths": 2.59, "electronic_permittivity": 6.69, "refractive_index_at_589_nm": 2.76, "refractive_index_at_589_nm_by_polarisation": {"across c": 2.72, "along c": 2.83}, "birefringence_at_long_wavelengths": 0.09, "birefringence_at_589_nm": 0.111, "abbe_number": null, "onset_of_direct_absorption_at_1_per_μm_eV": 3.33, "onset_above_band_gap_eV": 1.41, "onset_of_direct_absorption_at_10_per_μm_eV": 3.73, "direct_absorption_at_589_nm_per_μm": 0, "efficiency_of_an_ideal_solar_cell_0.5_μm_thick_by_direct_absorption_percent": 1.1}, "structure": {"cell": {"a": 7.898, "c": 22.39}, "sites": [["Tl", "3a", 0, 0, 0], ["Tl", "9e", 0.5, 0, 0], ["Ho", "3b", 0, 0, 0.5], ["Er", "9d", 0.5, 0, 0.5], ["S", "6c", 0, 0, 0.2326], ["S", "18h", 0.1662, 0.8338, 0.1006]], "relaxed_in": "r²SCAN+rVV10", "starting_structure": "a calculated one from the Alexandria database"}, "ground_state": {"method": "r²SCAN+rVV10", "program": "our DFT code", "energy_above_hull_meV_per_atom": 0, "magnetic_order_without_4f_moments": "none"}, "notes_on_the_results": {"notes": ["Every transition is moved up by 0.42 eV, which makes the least direct gap 2.38 eV, as in HSE06. The band gap in HSE06 is 1.91 eV, and without phonons nothing is absorbed between the two. The calculated cell is nearly 4 copies of a smaller one, whose bands it folds together, so the least direct gap here may be an indirect gap of that smaller cell.", "The transition across r²SCAN+rVV10's least direct gap, at the zone-boundary point k = (0, 0, 1.5) in this cell's folded zone, is forbidden or nearly so: its Kane energy 2|p|²/m is under 0.01 eV. The first transition at that point whose mean Kane energy is 1 eV or more lies 0.94 eV higher.", "Direct absorption that is under 1 per μm, but can still matter in a thick piece, begins at the least direct gap of 2.38 eV.", "The polarisations' onsets lie close together: their spread, from where one reaches 1 per μm to where all do, is 0.04 eV.", "Up to 9 eV, the mean ε₂, smoothed by 0.1 eV, has a peak of 17 at 4.7 eV.", "The mean index rises by 0.1466 from 656 to 486 nm, for an Abbe number of 12.0, which doesn't count, since the crystal absorbs at or near those wavelengths.", "Sunlight (AM1.5G) offers 16.6 mA/cm² above the band gap of 1.91 eV, of which a film 500 nm thick on a mirror, with no reflection at its front, absorbs 0.8 by direct transitions. With only the radiative loss of a perfect absorber with that gap, a film's efficiency would be 1.1%.", "The remaining notes are on the crystal's structure and ground state.", "The ground state's band edges weren't searched for again with spin–orbit coupling, so its gap with that may be too wide."]}, "run_times": {"this_property": ["Our DFT code, HSE06 single point with band energies (16 atoms, 25 k-points, bands at 1 k-point): 39 s on 16 vCPUs (AMD EPYC).", "Our DFT code, r²SCAN+rVV10 single point with independent-particle optics (16 atoms, 50 k-points, 166 bands, k·p interpolation between the k-points): 3.2 min on 4 vCPUs (Intel Xeon).", "Our DFT code, r²SCAN+rVV10 single point with independent-particle optics (16 atoms, 50 k-points, 1 k-point for the optics, 49 empty bands): 57 s on 4 vCPUs (Intel Xeon).", "Together these used 27 vCPU-minutes."]}}